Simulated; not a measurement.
{"formula": "K2TlTiBr6", "space_group": "P-1", "property": "Bader charges", "method": {"name": "r²SCAN+U+rVV10 (U = 1.4 eV on Ti), with Bader's analysis of the density", "program": "our DFT code", "known_error": "In our tests on over 100 crystals, our DFT code's and VASP's mean charges of an element differed by 0.01 e in the median, and by about 0.3 e at most, in perchlorates, where our DFT code's match a calculation with all the electrons."}, "notes": ["A Bader charge is not an oxidation state: in a salt it's usually smaller, and in an alloy it also counts how the atoms share the space.", "Our own script averages the atoms' charges, and gives any maximum of the density on a bond between two like atoms of a non-metal or metalloid to those atoms.", "The values leave out spin–orbit coupling.", "The remaining notes are on the crystal's structure and ground state.", "In our tests on five chlorides and bromides, the gap in r²SCAN with a U was up to 1.5 eV too narrow.", "r²SCAN+U+rVV10 can choose the wrong magnetic order, or give one to a crystal that really has none.", "A U can give moments to a compound with one d electron that really has none, as it does the metal SrVO₃, and VO₂, whose ions really pair.", "With a U, an order of the d orbitals can distort a crystal far more than it really does."], "caution": "The crystal's structure or ground state is in some doubt; see the notes after the results.", "values": {"mean_charges_e": {"K": 0.87, "Tl": 0.69, "Ti": 1.81, "Br": -0.71}, "mean_basin_volumes_Å3": {"K": 23.2, "Tl": 32.1, "Ti": 10.4, "Br": 40.4}}, "structure": {"cell": {"a": 7.445, "b": 7.66, "c": 7.671, "alpha": 64.61, "beta": 64.69, "gamma": 64.33}, "sites": [["K", "2i", 0.2675, 0.2749, 0.2605], ["Tl", "1a", 0, 0, 0], ["Ti", "1h", 0.5, 0.5, 0.5], ["Br", "2i", 0.1726, 0.6928, 0.376], ["Br", "2i", 0.2899, 0.6234, 0.8228], ["Br", "2i", 0.3839, 0.1752, 0.6933]], "relaxed_in": "r²SCAN+U+rVV10 (U = 1.4 eV on Ti)", "starting_structure": "a calculated one from the Alexandria database"}, "ground_state": {"method": "r²SCAN+U+rVV10", "program": "our DFT code", "energy_above_hull_meV_per_atom": 29, "magnetic_order": "ferromagnetic", "kind_of_order_is_decided_in_this_method": false}, "notes_on_the_results": {"notes": ["The basins leave out 3% of the cell, where the density is under 0.001 electrons per bohr³.", "The remaining notes are on the crystal's structure and ground state.", "The crystal's relaxation moved far from the starting structure.", "The crystal's relaxation began in space group R3 with 10 atoms in the primitive cell, and didn't keep that symmetry.", "The magnetic order is undecided, since the lowest states are too close to rank with confidence. The spins lie 7.4 Å or more apart and hardly couple, so they would be paramagnetic at all but the lowest temperatures.", "The gap depends on the order: in r²SCAN+U+rVV10 and on the same k-points, another state, with opposed spins and no net moment, has a gap that is 0.16 eV wider."]}, "run_times": {"this_property": ["Our DFT code, r²SCAN+U+rVV10 single point with Bader charges (10 atoms, 144 k-points, spin-polarised): 44 s on 16 vCPUs (Intel Xeon)."]}}